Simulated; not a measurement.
{"formula": "Tl2CuPu3O12", "space_group": "C2/m", "property": "band gap", "method": {"name": "HSE06, without phonons or spin–orbit coupling", "program": "dft", "known_error": "We have no test on such magnets, and in our tests on four magnetic dioxides of actinides HSE06 missed the measured gap by 0.3 eV on average."}, "notes": ["Whether the gap is direct is judged in the zone of the magnetic cell, which is twice as large as the crystal's primitive cell and folds its bands.", "Spin–orbit coupling, which is left out, splits a partly filled f shell, and may change this gap markedly.", "The remaining notes are on the crystal's structure and ground state.", "r²SCAN binds monovalent Cu in oxides too weakly against divalent Cu and the metal, by about 0.1 eV for each Cu atom in our test against measurement. So it makes Cu₂O unstable against CuO and Cu, though the real one is stable.", "A partly filled 5f shell has several states in r²SCAN, and a calculation can end in one that is up to 0.1 eV per atom above the lowest, with another gap and another ranking of the magnetic orders. An order of the 5f electrons can distort a crystal far more here than it really does: in our tests it strained a cubic one by 3.5%.", "r²SCAN puts the filled 5f levels of plutonium too high and the empty ones too low, so the real gap may be much wider than r²SCAN's, as it was by 1.5 to 2 eV in our tests of three dioxides.", "r²SCAN can choose the wrong magnetic order, or give one to a crystal that really has none."], "caution": "The crystal's structure or ground state is in some doubt; see the notes after the results.", "values": {"band_gap_eV": 2.37, "gap_type": "direct", "least_direct_gap_eV": 2.37, "band_gap_with_spin_orbit_eV": null}, "structure": {"cell": {"a": 11.385, "b": 7.833, "c": 7.621, "beta": 118.84}, "sites": [["Tl", "4i", 0.4198, 0, 0.7026], ["Cu", "2a", 0, 0, 0], ["Pu", "2c", 0, 0, 0.5], ["Pu", "4e", 0.25, 0.25, 0], ["O", "4i", 0.1356, 0, 0.4503], ["O", "4i", 0.3248, 0, 0.0011], ["O", "8j", 0.102, 0.2124, 0.7275], ["O", "8j", 0.1355, 0.1704, 0.1015]], "relaxed_in": "r²SCAN", "starting_structure": "a calculated one from the Alexandria database"}, "ground_state": {"method": "r²SCAN", "program": "dft", "energy_above_hull_meV_per_atom": 120, "band_gap_eV": 0.86, "band_gap_with_spin_orbit_eV": 0.79, "magnetic_order": "antiferromagnetic", "kind_of_order_is_decided_in_this_method": false}, "notes_on_the_results": {"notes": ["HSE06 with spin–orbit coupling isn't set up here for magnets. The change that the coupling makes in r²SCAN would leave a gap of 2.30 eV, but what it does to this partly filled shell there needn't hold in HSE06.", "The remaining notes are on the crystal's structure and ground state.", "The crystal's relaxation began in space group R-3m with 18 atoms in the primitive cell, and didn't keep that symmetry.", "The ground state's moments on plutonium are the spins alone, without the orbital moments that spin–orbit coupling brings. The real moments on plutonium, and their order, may be quite different, or they may vanish.", "The magnetic order is undecided, since the runs disagree on how the lowest states rank.", "Against the structure on which the magnetic orders were first compared, the lowest one's relaxation strains the crystal by up to 6.6% and shifts atoms by up to 0.67 Å.", "The ground state's band edges weren't searched for again with spin–orbit coupling, so its gap with that may be too wide."]}, "run_times": {"this_property": ["HSE06 single point with band energies, 2 runs (36 atoms, 15 k-points, bands at 5 k-points, spin-polarised): 24 min to 4.1 h each on 32 vCPUs (Intel Xeon).", "PBEsol+U single point, 2 runs (36 atoms, 9 k-points, spin-polarised): 98 s to 1.7 min each on 4 vCPUs (Intel Xeon).", "PBEsol+U single point (36 atoms, 9 k-points, spin-polarised): 81 s on 16 vCPUs (Intel Xeon).", "PBEsol+U search for the lowest filling of the orbitals (36 atoms, 9 k-points, spin-polarised, light settings): 23 min on 4 vCPUs (Intel Xeon).", "Together these used 146 vCPU-hours."]}}